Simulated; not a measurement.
{"formula": "La8Ir3Te4Se", "space_group": "R-3m", "property": "Mössbauer parameters", "of": {"nucleus": "193Ir"}, "method": {"name": "r²SCAN+rVV10", "program": "dft", "known_error": "These runs use the DFT code's usual PAW data, as the ground state did."}, "notes": ["The hyperfine field rests on the calculated magnetic order, leaves out its orbital and dipolar parts, which can be as large, and isn't given as a value. It has hardly been tested at this nucleus, and may be several times off.", "Spin–orbit coupling is left out, which can move the gradients at and beside Ir and Te. In our tests it moved some heavy elements' by next to nothing, and Bi's in Bi₂Se₃ by over half.", "The gradients are those of the magnetic state, whose order, uneven filling of the orbitals or slight distortion can give a site a gradient or an asymmetry that the structure's symmetry forbids."], "caution": "The crystal's structure or ground state is in some doubt; see the notes after the results.", "values": {"sites": {"Ir": {"isomer_shift_mm_per_s": 3.6, "quadrupole_splitting_mm_per_s": -1.39, "Vzz_1e21_V_per_m2": -8.74, "asymmetry": 0.43, "Vzz_axis": "at 72° to its shortest bond (to La)", "contact_hyperfine_field_T": null}}}, "structure": {"cell": {"a": 8.651, "c": 22.647}, "sites": [["La", "6c", 0, 0, 0.2368], ["La", "18h", 0.159, 0.841, 0.0958], ["Ir", "9d", 0.5, 0, 0.5], ["Te", "3a", 0, 0, 0], ["Te", "9e", 0.5, 0, 0], ["Se", "3b", 0, 0, 0.5]], "relaxed_in": "r²SCAN+rVV10", "starting_structure": "a calculated one from the Alexandria database"}, "ground_state": {"method": "r²SCAN+rVV10", "program": "dft", "energy_above_hull_meV_per_atom": 17, "magnetic_order": "ferromagnetic", "kind_of_order_is_decided_in_this_method": false}, "notes_on_the_results": {"notes": ["The parameters are for atoms at rest. Velocities are for the γ ray of 73 keV. The splitting has the sign of eQVzz, for the ground level's tabulated quadrupole moment Q of +751 mb (Stone, IAEA, INDC(NDS)-0833, 2021).", "At Ir the calculation gives a contact hyperfine field of −6.5 T, counted as positive along the crystal's net spin moment.", "By Löwdin's projections in the DFT code, Ir's d orbitals hold 8.17 electrons, and dxy + dx²−y² − (dxz + dyz)/2 − dz² is −0.08, with z along the axis of Vzz. These counts move charge from anions to cations, so they compare only between sites with like neighbours, and to about 0.03 electron. A positive imbalance makes Vzz more positive, but uneven p orbitals, which aren't counted, often outweigh it.", "The isomer shift is against Ir metal, from the density at the nucleus by a straight line that is fitted to the measured shifts of 7 sites. So few sites make the known error itself unsure, and five of them are complex ions, which we calculated in salts of our own choice.", "The remaining notes are on the crystal's structure and ground state.", "DFT often gives a metal weak moments that the real one lacks, so this one's may not be real."]}, "run_times": {"this_property": ["r²SCAN+rVV10 single point with electric field gradients (16 atoms, 432 k-points, spin-polarised): 2.0 min on 16 vCPUs (Intel Xeon).", "r²SCAN+rVV10 single point with electric field gradients on a coarser k-mesh as a check (16 atoms, 6×6×6 k-mesh, spin-polarised): 8.6 min on 4 vCPUs (Intel Xeon).", "r²SCAN+rVV10 single point (16 atoms, 448 k-points, spin-polarised): 1.9 min on 16 vCPUs (AMD EPYC).", "Together these used 97 vCPU-minutes."]}}